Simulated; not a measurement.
{"formula": "Ni2HTeO6", "space_group": "P1", "property": "Bader charges", "method": {"name": "r²SCAN+U (U = 2.4 eV on Ni), with Bader's analysis of the density", "program": "our DFT code", "known_error": "In our tests on over 100 crystals, our DFT code's and VASP's mean charges of an element differed by 0.01 e in the median, and by about 0.3 e at most, in perchlorates, where our DFT code's match a calculation with all the electrons."}, "notes": ["Sites are numbered by element in the order of the structure's list, and are given only where an element's atoms differ by 0.05 e or more.", "A Bader charge is not an oxidation state: in a salt it's usually smaller, and in an alloy it also counts how the atoms share the space.", "Our own script averages the atoms' charges, and gives any maximum of the density on a bond between two like atoms of a non-metal or metalloid to those atoms.", "The values leave out spin–orbit coupling.", "The remaining notes are on the crystal's structure and ground state.", "In our tests on oxides of divalent Mn or Ni, the gap in r²SCAN with a U was mostly too narrow, by up to 1.8 eV.", "r²SCAN+U can choose the wrong magnetic order, or give one to a crystal that really has none."], "structure": {"cell": {"a": 4.903, "b": 5.102, "c": 5.464, "alpha": 63.99, "beta": 89.53, "gamma": 60.98}, "sites": [["Ni", "1a", 0, 0, 0], ["Ni", "1a", 0.4673, 0.0499, 0.4532], ["H", "1a", 0.392, 0.522, 0.7057], ["Te", "1a", 0.7917, 0.4082, 0.4036], ["O", "1a", 0.0806, 0.2093, 0.2108], ["O", "1a", 0.1859, 0.2143, 0.6678], ["O", "1a", 0.4047, 0.5291, 0.2003], ["O", "1a", 0.5852, 0.5346, 0.6937], ["O", "1a", 0.7173, 0.8615, 0.2277], ["O", "1a", 0.8322, 0.9707, 0.6583]], "relaxed_in": "r²SCAN+U (U = 2.4 eV on Ni)", "starting_structure": "a calculated one from the Alexandria database"}, "values": {"mean_charges_e": {"Ni": 1.44, "H": 0.63, "Te": 3.37, "O": -1.15}, "charges_of_unlike_sites_e": {"Ni1": 1.41, "Ni2": 1.47, "O1": -1.13, "O2": -1.11, "O3": -1.18, "O4": -1.21, "O5": -1.15, "O6": -1.11}, "mean_basin_volumes_Å3": {"Ni": 8.4, "H": 2.3, "Te": 8.7, "O": 12.7}}, "ground_state": {"method": "r²SCAN+U", "program": "our DFT code", "energy_above_hull_meV_per_atom": 80, "magnetic_order": "antiferromagnetic"}, "run_times": {"this_property": ["Our DFT code, r²SCAN+U single point with Bader charges (20 atoms, 192 k-points, spin-polarised): 94 s on 16 vCPUs (Intel Xeon)."]}}